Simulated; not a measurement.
{"formula": "InVO4", "space_group": "Cmcm", "property": "relaxed structure and ground state", "method": {"name": "revPBE+D3", "program": "dft", "in_general": "The crystal is relaxed with density functional theory in a plane-wave PAW code, using revPBE+D3, with spin. That is revPBE, a GGA functional, with the D3(BJ) correction for dispersion forces. DFT starts from a learned potential's guess (PET-MAD or PET-OMat) where that lies near the starting structure, and from the starting structure too where the guess goes far. A few collinear magnetic orders are tried wherever a moment survives, and the relaxation keeps the starting symmetry unless such an order lowers it. All this is at 0 K, for perfectly ordered crystals, without zero-point energy, spin–orbit coupling or a Hubbard U."}, "structure": {"cell": {"a": 5.804, "b": 8.505, "c": 6.664}, "sites": [["In", "4a", 0, 0, 0], ["V", "4c", 0, 0.363, 0.25], ["O", "8f", 0, 0.2519, 0.0433], ["O", "8g", 0.2442, 0.9796, 0.25]], "relaxed_in": "revPBE+D3", "starting_structure": "a measured one from the Crystallography Open Database", "before_relaxation": {"space_group": "Cmcm", "cell": {"a": 5.765, "b": 8.542, "c": 6.592}, "sites": [["In", "4a", 0, 0, 0], ["V", "4c", 0, 0.3626, 0.25], ["O", "8f", 0, 0.2503, 0.0434], ["O", "8g", 0.2407, 0.9787, 0.25]]}}, "values": {"volume_Å3_per_atom": 13.71, "density_g_per_cm3": 4.64, "formation_energy_eV_per_atom": -1.929, "band_gap_eV": 3.04, "least_direct_gap_eV": 3.04, "magnetic_order": "none"}, "measured": ["Measured at an unlisted temperature: a = 5.765 Å, b = 8.542 Å and c = 6.592 Å (Touboul and Tolédano, Acta Crystallographica B 36, 240, 1980; COD 2106117). The relaxed volume is 1.3% larger. In the measured cell, the relaxed fractional coordinates put every atom within 0.03 Å of its measured place."], "notes_on_the_results": {"notes": ["Relaxed InVO₄: space group Cmcm, 12 atoms in the primitive cell, 13.71 Å³ per atom, 4.64 g/cm³", "Neighbours: In has 6 O (2 at 2.16 and 4 at 2.19 Å) [InO₆ octahedron, angles 80 to 100°]. V has 4 O (2 at 1.67 and 2 at 1.79 Å) [VO₄ tetrahedron]. O1 has 1 V at 1.67 Å and 1 In at 2.16 Å (V–O–In 132°). O2 has 1 V at 1.79 Å and 2 In at 2.19 Å. The shortest In–In distance is 3.33 Å and In–V 3.51 Å.", "Formation energy: −1.929 eV per atom, from fcc In (space group Fm-3m, not its usual form), bcc V (space group Im-3m) and O₂ molecules.", "Magnetism: no moments survive from a start with parallel spins.", "Band gap (revPBE+D3): 3.04 eV, direct, at the zone-boundary point k = (0, 1, 0). Here k is in the reciprocal axes of the conventional cell."]}, "run_times": {"this_calculation": ["revPBE+D3 single point, 2 runs (12 atoms): 9 s (240 k-points) and 13 s (60 k-points, spin-polarised) on 4 vCPUs (Intel Xeon).", "revPBE+D3 relaxation (12 atoms, 60 k-points, 7 steps): 14 s on 4 vCPUs (AMD EPYC).", "revPBE+D3 single point with band energies, 2 runs (12 atoms, 60 k-points): 3 s (bands at 4 k-points) and 11 s (bands at 79 k-points) on 4 vCPUs.", "s-dftd3, D3 dispersion energies at several volumes (12 atoms): 1 s on 4 vCPUs (AMD EPYC).", "Together these used 3.4 vCPU-minutes."]}}